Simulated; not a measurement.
{"formula": "Ag3TcI2Cl6", "space_group": "C2/m", "property": "magnetic ground state among collinear orders", "method": {"name": "r²SCAN+rVV10", "program": "dft", "known_error": "On oxides and halides that come out as metals without a U in our tests, it told rightly whether a magnet has a net moment or is an antiferromagnet in 25 of 44, and gave moments to 32 of 38 that have no magnetic order. Its competing phases and elements may have used any of our builds. Put on one zero, their energies agreed within 0.13 meV per atom in nine of ten, but about one magnetic run in fifty ended in another state."}, "notes": ["The moments are spins alone, and a site's is that within a sphere whose radius is about 0.4 of its atom's shortest bond. That holds only a third to three quarters of a 4d or 5d ion's spin.", "A label such as Ag1 counts that element's sites, in the structure's order.", "The values with spin–orbit coupling rest on a further run, with no atom moved and the spins started along c. All the others leave it out.", "The polarisation is averaged over about 0.1 eV.", "Without a U, r²SCAN+rVV10 can turn an insulating oxide or halide with moments into a metal.", "r²SCAN+rVV10 can give a metal moments that are too large, or that the real one lacks, and can choose the wrong order."], "caution": "Some of these results are doubtful; see the notes after them.", "values": {"magnetic_order": "ferromagnetic", "kind_of_order_is_decided_in_this_method": false, "net_moment_μB_per_formula_unit": 2.01, "magnetisation_T": 0.077, "site_moments_μB": {"Ag1": -0.05, "Ag2": -0.09, "Tc": 1.84, "I": -0.08}, "spin_polarisation_at_fermi_level_percent": 88, "with_spin_orbit": {"sizes_of_spin_moments_μB": {"Tc": 1.84}, "net_spin_moment_μB_per_formula_unit": 2.07}, "without_it_on_the_same_k_points": {"sizes_of_spin_moments_μB": {"Tc": 1.84}, "net_spin_moment_μB_per_formula_unit": 2.01}, "list_of_orders": [{"order": "parallel spins", "energy_meV_per_magnetic_atom": 0}, {"order": "spins opposed in all of the Tc–Tc pairs at 5.87 Å, none at 7.36 Å and none at 7.97 Å", "energy_meV_per_magnetic_atom": 2.5}, {"order": "spins opposed in all of the Tc–Tc pairs at 5.87 Å, half at 7.36 Å and 1/4 at 7.97 Å", "energy_meV_per_magnetic_atom": 15.5}, {"order": "spins opposed in all of the Tc–Tc pairs at 5.87 Å, all at 7.36 Å and half at 7.97 Å", "energy_meV_per_magnetic_atom": 43}]}, "structure": {"cell": {"a": 14.141, "b": 7.359, "c": 5.866, "beta": 90.99}, "sites": [["Ag", "2a", 0, 0, 0], ["Ag", "4f", 0.25, 0.25, 0.5], ["Tc", "2d", 0, 0.5, 0.5], ["I", "4i", 0.1852, 0, 0.1849], ["Cl", "4i", 0.3691, 0, 0.7391], ["Cl", "8j", 0.0743, 0.2713, 0.7216]], "relaxed_in": "r²SCAN+rVV10", "starting_structure": "a calculated one from the Alexandria database"}, "ground_state": {"method": "r²SCAN+rVV10", "program": "dft", "energy_above_hull_meV_per_atom": 24}, "notes_on_the_results": {"notes": ["By their coarse meshes of k-points, the list's energies can be several meV off.", "The magnetic order is undecided, since the lowest states are too close to rank with confidence. One of them has opposed spins and no net moment, and the values are for another.", "This is the lowest state found from 14 collinear starts. The list's distances and energies, per Tc, are from rougher runs with fewer k-points, on the structure relaxed from parallel spins. With the full k-points, and relaxed only where that promised a gain, the best other state lies 1.5 meV per Tc higher. The list leaves out further states, from +55 up.", "The ground state's Fermi level lies about 0.5 eV below a gap of about 0.4 eV, with 1 hole between them for every 12 atoms. The minority spin has a gap of 0.95 eV, with the Fermi level within 0.05 eV of its lower edge."]}}